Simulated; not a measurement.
{"formula": "Sr3SiO", "space_group": "Pnma", "property": "point defect", "of": {"defect": "O vacancy"}, "method": {"name": "HSE06 supercell at one k-point, with the atoms held where r²SCAN+rVV10 left them after a search in PBEsol, and corrected for its size", "program": "VASP 6.6.1, with our DFT code for the band gap and the permittivities, and pydefect 0.10.1 for the correction", "known_error": "Seven anion vacancies' levels were 0.5 eV from measured ones on average."}, "notes": ["Charges from +2 to 0 were calculated, in a supercell of 60 atoms whose images lie 10.0 Å apart. There, at one mean-value k-point, away from Γ, VASP relaxed five defect structures with PBEsol, and then, with r²SCAN+rVV10, the best at each charge that the defect held. A relaxation stops, often at its first step in the second functional, once it is predicted to gain under 4 meV more in the first or 8 meV in the second, and that gain is counted. One that runs out of steps may have up to 50 meV left. The size correction (after Kumagai and Oba) uses a static permittivity of 24 to 28 by axis, from our DFT code's perturbation theory with r²SCAN. That functional gives this crystal a direct gap of only 0.50 eV, so the permittivity is a rough one, from a coarse k-mesh that avoids the points of high symmetry."], "caution": "Some of these results are doubtful; see the notes after them.", "values": {"host_band_gap_eV": 0.7, "stable_charges": [1, 0], "further_charges_may_be_stable": true, "transition_levels": [{"charges": "+1/0", "above_valence_band_eV": 0.4, "below_conduction_band_eV": 0.3}]}, "structure": {"cell": {"a": 7.099, "b": 10.046, "c": 7.103}, "sites": [["Sr", "4c", 0.0069, 0.25, 0.0559], ["Sr", "8d", 0.2237, 0.0289, 0.7234], ["Si", "4c", 0.4811, 0.25, -0.0042], ["O", "4a", 0, 0, 0]], "relaxed_in": "r²SCAN+rVV10", "starting_structure": "a measured one from the Crystallography Open Database"}, "ground_state": {"method": "r²SCAN+rVV10", "program": "our DFT code", "energy_above_hull_meV_per_atom": 0, "magnetic_order": "none"}, "notes_on_the_results": {"notes": ["VASP then ran HSE06 on two of the defect's structures and on the perfect cell, with the atoms held. Those are the states that were stable in r²SCAN or might become so, and the hybrid hasn't tested any other charge. The valence-band top is the perfect cell's highest level, moved by r²SCAN's step from its k-point to the true top, and the gap of 0.7 eV is HSE06's by our DFT code.", "As the Fermi level rises through the gap, the defect's charge goes from +1 to 0. (+1/0) lies 0.40 eV above the valence-band top and 0.30 eV below the conduction-band bottom. No negative state was found to be stable in the gap.", "Counting from the valence-band top, the study from r²SCAN+rVV10's energies, in the same gap, has (+1/0) at 0.47 eV.", "At a charge of +1, with one unpaired electron and 79% of the atoms' spin on six Sr, its 6 nearest Sr (at first 2.54 Å away) move about 0.1 Å outwards. At a charge of 0, its 6 nearest Sr (at first 2.54 Å away) move about 0.05 Å outwards.", "No run was made at a negative charge, since the search stops where PBEsol shows no level of the defect's own for more electrons, so such a state isn't ruled out.", "The remaining notes are on the crystal's structure and ground state.", "In r²SCAN+rVV10, a gap as narrow as this crystal's is often half the real one, or less."]}, "run_times": {"this_property": ["Our DFT code, r²SCAN single point, 2 runs (20 atoms): 13 s (24 k-points) and 24 s (72 k-points) on 4 vCPUs (AMD EPYC).", "Our DFT code, r²SCAN single point with band energies (20 atoms, 54 k-points, bands at 74 k-points): 15 s on 16 vCPUs (AMD EPYC).", "Our DFT code, r²SCAN single point with band energies, 2 runs (20 atoms): 17 s (54 k-points, bands at 5 k-points) and 17 s (32 k-points, bands at 4 k-points) on 4 vCPUs (AMD EPYC).", "Our DFT code, HSE06 single point (20 atoms, 32 k-points): 62 s on 32 vCPUs (AMD EPYC).", "Our DFT code, r²SCAN DFPT permittivity and Born charges with their ground state (20 atoms, 3×3×3 k-mesh): 3.2 min on 16 vCPUs (AMD EPYC).", "Our DFT code, r²SCAN DFPT Γ-point phonons with their ground state (20 atoms, 3×3×3 k-mesh): 28 min on 16 vCPUs (AMD EPYC).", "pydefect, finite-size charge corrections, 6 runs: 2 to 3 s each on 4 vCPUs, summing to 15 s.", "Its runs, timed or not, include those on the perfect crystal, and the semilocal search for the defect's structures."]}}